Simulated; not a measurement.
{"formula": "Tl4CdI6", "space_group": "P4/mnc", "property": "the gap, split-off energies, and Rashba and valley splittings of an insulator", "method": {"name": "a study of the band edges with spin–orbit coupling, starting from the crystal as relaxed in r²SCAN+rVV10", "program": "dft", "settings": {"functional": "r2SCAN"}, "run_in": "r²SCAN with spin–orbit coupling", "as_run": ["The DFT code calculated the crystal again in r²SCAN with spin–orbit coupling, self-consistently and with no atom moved."], "in_general": "The DFT code finds the band edges self-consistently with spin–orbit coupling, on the ground state's structure. A Rashba or other linear coefficient is half the slope at which the spins' branches part, from where time reversal joins them. In r²SCAN, split-off energies lie typically 5% under the measurements in Carrier and Wei (arXiv:cond-mat/0403409). One giant Rashba splitting matches Sakano's photoemission (arXiv:1205.3005). The gaps are too narrow. The DFT code gives the levels and spins. Our own scripts take their differences and slopes, and take the crystal field out of a split-off energy by Hopfield's model."}, "notes": ["The DFT code calculated the crystal again in r²SCAN with spin–orbit coupling, self-consistently and with no atom moved.", "The crystal has an inversion, which with time reversal keeps every level twofold, so no band's spins are split."], "values": {"band_gap_with_spin–orbit_coupling_in_r²SCAN_in_eV": 1.98, "split-off_energy_of_the_valence_edge_in_r²SCAN_in_eV": null, "spin_splitting_at_the_valence_edge_in_r²SCAN_in_meV": 0, "linear_coefficient_of_the_valence_edge's_spin_splitting_in_r²SCAN_in_eV_Å": 0, "share_of_Rashba's_pattern_in_the_valence_edge's_spins_in_r²SCAN_in_%": 0, "share_of_the_valence_edge's_spins_on_one_axis_in_r²SCAN_in_%": null, "overall_share_of_the_valence_edge's_spins_on_one_axis_in_r²SCAN_in_%": null, "split-off_energy_of_the_conduction_edge_in_r²SCAN_in_eV": null, "spin_splitting_at_the_conduction_edge_in_r²SCAN_in_meV": 0, "linear_coefficient_of_the_conduction_edge's_spin_splitting_in_r²SCAN_in_eV_Å": 0, "share_of_Rashba's_pattern_in_the_conduction_edge's_spins_in_r²SCAN_in_%": 0, "share_of_the_conduction_edge's_spins_on_one_axis_in_r²SCAN_in_%": null, "overall_share_of_the_conduction_edge's_spins_on_one_axis_in_r²SCAN_in_%": null, "valley_splitting_of_the_valence_edge_in_r²SCAN_in_meV": 0}, "structure": {"cell": {"a": 9.102, "c": 9.706}, "sites": [["Tl", "8g", 0.1457, 0.6457, 0.25], ["Cd", "2a", 0, 0, 0], ["I", "4e", 0, 0, 0.2933], ["I", "8h", 0.1417, 0.3122, 0]], "relaxed_in": "r²SCAN+rVV10", "starting_structure": "a measured one from the Crystallography Open Database"}, "notes_on_the_results": {"notes": ["Band gap with the coupling: 1.98 eV, direct, at Γ, against 2.37 eV without it.", "Without the coupling, neither edge is a threefold level that lies clear of the other bands, so no split-off energy is given."]}, "run_times": {"this_calculation": ["r²SCAN single point, 2 runs (22 atoms): 15 s (3×3×3 k-mesh) and 28 s (54 k-points) on 4 vCPUs (AMD EPYC).", "r²SCAN single point with band energies (22 atoms, 3×3×3 k-mesh, bands at 52 k-points): 17 s on 16 vCPUs (AMD EPYC).", "r²SCAN single point with band energies (22 atoms, 3×3×3 k-mesh, bands at 5 k-points): 17 s on 4 vCPUs (AMD EPYC).", "r²SCAN+SOC single point with band energies (22 atoms, 3×3×3 k-mesh, with a search for the band edges over many further k-points): 43 s on 16 vCPUs (AMD EPYC).", "Together these used 20 vCPU-minutes."]}}